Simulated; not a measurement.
{"formula": "YGaO3", "space_group": "Pnma", "property": "point defect", "of": {"defect": "O vacancy", "site": ["O", "8d", 0.197, 0.5543, 0.6952]}, "method": {"name": "DD-RSH-CAM supercell at one k-point, with the atoms held where r²SCAN left them after a search in PBEsol, and corrected for its size", "program": "VASP 6.6.1, with our DFT code for the band gap and the permittivities, and pydefect 0.10.1 for the correction", "known_error": "Seven anion vacancies' levels were 0.2 eV from measured ones on average."}, "notes": ["Charges from +2 to −2 were calculated, in a supercell of 80 atoms whose images lie 10.5 Å apart. There, at one mean-value k-point, away from Γ, VASP relaxed twelve defect structures with PBEsol, and then, with r²SCAN, the best at each charge that the defect held. A relaxation stops, often at its first step in the second functional, once it is predicted to gain under 4 meV more in the first or 8 meV in the second, and that gain is counted. One that runs out of steps may have up to 50 meV left. The size correction (after Kumagai and Oba) uses a static permittivity of 17.5 to 19.9 by axis. Of two sites it is on the one that is lowest at a charge of +2, by 0.05 eV in PBEsol. Its other charges were started only there, and on another site its levels may differ.", "In our tests on nine oxides of Zn, Cd or main-group metals, DD-RSH-CAM's gap was always wider than the measured one, by 0.7 eV on average. So this gap may be too wide, and levels may lie nearer one edge or both than is given.", "The remaining notes are on the crystal's structure and ground state.", "The gap in r²SCAN is typically 20 to 30% too narrow, by our tests."], "values": {"host_band_gap_eV": 7.0, "stable_charges": [2, 1, 0, -2], "transition_levels": [{"charges": "+2/+1", "above_valence_band_eV": 4.29, "below_conduction_band_eV": 2.71}, {"charges": "+1/0", "above_valence_band_eV": 4.55, "below_conduction_band_eV": 2.45}, {"charges": "0/-2", "above_valence_band_eV": 6.29, "below_conduction_band_eV": 0.71}]}, "structure": {"cell": {"a": 5.536, "b": 7.545, "c": 5.256}, "sites": [["Y", "4c", 0.0671, 0.25, 0.4821], ["Ga", "4a", 0, 0, 0], ["O", "4c", 0.4651, 0.25, 0.6057], ["O", "8d", 0.197, 0.5543, 0.6952]], "relaxed_in": "r²SCAN", "starting_structure": "a calculated one from the Materials Cloud three-dimensional crystals database, as copied in the data set Massive Atomic Diversity"}, "ground_state": {"method": "r²SCAN", "program": "our DFT code", "energy_above_hull_meV_per_atom": 31, "magnetic_order": "none"}, "notes_on_the_results": {"notes": ["VASP then ran DD-RSH-CAM on five of the defect's structures and on the perfect cell, with the atoms held. Those are the states that were stable in r²SCAN or might become so, and the hybrid hasn't tested any other charge. The valence-band top is the perfect cell's highest level, moved by r²SCAN's step from its k-point to the true top, and the gap of 7.0 eV is DD-RSH-CAM's by our DFT code. DD-RSH-CAM's share of exact exchange falls from 100% at short range to 24% at long range, which is the inverse of the crystal's electronic permittivity, and is half way between at 0.3 Å.", "As the Fermi level rises through the gap, the defect's charge goes from +2 to +1, then 0, then −2. (+2/+1) lies 4.29 eV above the valence-band top and 2.71 eV below the conduction-band bottom. (+1/0) lies 4.55 eV above the valence-band top and 2.45 eV below the conduction-band bottom. (0/−2) lies 6.29 eV above the valence-band top and 0.71 eV below the conduction-band bottom. It takes more than one electron at once (negative U), and there the charge −1 lies 0.11 eV higher.", "Counting from the valence-band top, the study from r²SCAN's energies, in HSE06's gap of 5.8 eV, has (+2/+1) at 3.43 eV; (+1/0) at 3.63 eV; (0/−2) at 5.36 eV. That puts (+2/+1) 2.38 eV, (+1/0) 2.18 eV and (0/−2) 0.46 eV below HSE06's conduction-band bottom.", "At a charge of +2, its 2 nearest Ga (at first 1.98 to 2.01 Å away) move about 0.25 Å outwards, and its nearest Y (at first 2.28 Å away) moves about 0.15 Å outwards. At a charge of +1, with one unpaired electron and 59% of the atoms' spin on two Y, two Ga and two O, its 2 nearest Ga (at first 1.98 to 2.01 Å away) move about 0.1 Å outwards, and its nearest Y (at first 2.28 Å away) moves about 0.05 Å outwards. At a charge of 0, its 2 nearest Ga (at first 1.98 to 2.01 Å away) move about 0.15 Å inwards, and its nearest Y (at first 2.28 Å away) moves about 0.05 Å outwards. At a charge of −2, its 2 nearest Ga (at first 1.98 to 2.01 Å away) move by 0.2 to 0.4 Å inwards, and its nearest Y (at first 2.28 Å away) moves about 0.1 Å inwards."]}, "run_times": {"this_property": ["Our DFT code, r²SCAN DFPT permittivity and Born charges with their ground state (20 atoms, 54 k-points, further k-points of its own for the field's response): 86 s on 4 vCPUs (Intel Xeon Platinum 8259CL).", "Our DFT code, RPA@r²SCAN dielectric matrix at one q-point with its ground state (20 atoms, 2 k-points, 916 empty bands, 150 eV screening cutoff): 16 s on 16 vCPUs (AMD EPYC).", "Our DFT code, DD-RSH-CAM single point (20 atoms, 24 k-points): 34 s on 16 vCPUs (AMD EPYC).", "Our DFT code, DD-RSH-CAM's screened stand-in single point with band energies (20 atoms, 24 k-points, bands at 2 k-points): 46 s on 16 vCPUs (AMD EPYC).", "Our DFT code, r²SCAN single point (20 atoms, 54 k-points): 10 s on 4 vCPUs (AMD EPYC).", "Our DFT code, HSE06 single point with band energies (20 atoms, 24 k-points, bands at 2 k-points): 43 s on 16 vCPUs (AMD EPYC).", "Our DFT code, r²SCAN single point with band energies (20 atoms, 96 k-points, bands at 4 k-points): 16 s on 4 vCPUs (AMD EPYC).", "Our DFT code, r²SCAN DFPT Γ-point phonons, permittivity and Born charges with their ground state (20 atoms, 54 k-points, further k-points of its own for the field's response): 30 s on 16 vCPUs (AMD EPYC).", "pydefect, finite-size charge corrections, 18 runs: 2 to 3 s each on 4 vCPUs, summing to 45 s.", "Its runs, timed or not, include those on the perfect crystal, and the semilocal search for the defect's structures."]}}